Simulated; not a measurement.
{"formula": "LaIrBr", "space_group": "P-3m1", "property": "band gap", "method": {"name": "HSE06, without phonons or spin–orbit coupling, but for the values that name the coupling", "program": "dft", "known_error": "In our tests HSE06 closed several narrow gaps, of up to 0.3 eV, and an optical one of 0.75 eV. A zero can also be false where the real crystal has a lower symmetry."}, "notes": ["The calculation keeps the crystal's symmetry, so it could miss a gap that needs orbitals or charges to order, or atoms to pair."], "structure": {"cell": {"a": 4.343, "c": 10.591}, "sites": [["La", "2c", 0, 0, 0.1813], ["Ir", "2d", "1/3", "2/3", 0.0046], ["Br", "2d", "1/3", "2/3", 0.6417]], "relaxed_in": "r²SCAN+rVV10", "starting_structure": "a calculated one from the Alexandria database"}, "values": {"band_gap_eV": 0.0, "band_gap_with_spin_orbit_eV": 0.0}, "ground_state": {"method": "r²SCAN+rVV10", "program": "dft", "energy_above_hull_meV_per_atom": 12, "band_gap_eV": 0.0, "band_gap_with_spin_orbit_eV": 0.0, "magnetic_order": "none"}, "notes_on_the_results": {"notes": ["The valence and conduction bands overlap, by at least 0.44 eV.", "When HSE06 is made self-consistent with spin–orbit coupling, any gap is still under 0.05 eV.", "The remaining notes are on the crystal's structure and ground state.", "The crystal's relaxation began in space group C2/m with 6 atoms in the primitive cell, and ended within 0.03 Å of the higher symmetry of space group P-3m1."]}, "run_times": {"this_property": ["HSE06 single point with band energies (6 atoms, 108 k-points, bands at 4 k-points): 39 s on 16 vCPUs (Intel Xeon).", "HSE06 single point (6 atoms, 108 k-points): 19 s on 16 vCPUs (Intel Xeon).", "HSE06+SOC single point with band energies (6 atoms, 108 k-points, bands at 2 k-points): 4.5 min on 16 vCPUs (Intel Xeon).", "Together these used 88 vCPU-minutes."]}}